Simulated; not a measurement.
{"formula": "LaSc3", "space_group": "P-6m2", "property": "altermagnetism and spin splitting", "method": {"name": "r²SCAN", "program": "dft", "known_error": "Its classing of a given order agreed with a second analysis for all 137 antiferromagnets in our tests, so it is as sure as the calculated order and structure."}, "notes": ["The remaining notes are on the crystal's structure and ground state.", "r²SCAN can give a metal moments that are too large, or that the real one lacks, and can choose the wrong order."], "structure": {"cell": {"a": 3.412, "c": 11.015}, "sites": [["La", "1a", 0, 0, 0], ["Sc", "1b", 0, 0, 0.5], ["Sc", "2h", "1/3", "2/3", 0.2694]], "relaxed_in": "r²SCAN", "starting_structure": "a calculated one from the Alexandria database"}, "values": {"is_altermagnet": false, "largest_spin_moment_within_a_sphere_μB": 0.36}, "ground_state": {"method": "r²SCAN", "program": "dft", "energy_above_hull_meV_per_atom": 87, "magnetic_order": "antiferromagnetic"}, "notes_on_the_results": {"notes": ["In the calculated order, spins are parallel out to 3.41 Å, and opposed in all of the Sc2–Sc2 pairs at 5.08 Å and in none at 5.91 Å. An element's sites are numbered as they come in the structure. The real crystal's pattern can be another.", "It isn't an altermagnet, since a translation takes one spin's atoms to the other's, which makes the two spins' bands the same at every k-point. None of the orders that were searched is one."]}}